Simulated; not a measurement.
{"formula": "C2H2BF3IN", "space_group": "P2_1/c", "property": "refractive index and optical absorption", "method": {"name": "r²SCAN+rVV10 by independent particles, moved to HSE06's gap, without excitons, local fields, phonons or spin–orbit coupling", "program": "dft", "known_error": "In our tests on three crystals of molecules or rare-gas atoms the refractive index was 6 to 9% too high, partly because their relaxed cells are denser than the measured ones."}, "notes": ["Local fields, which are strong in a molecule or a molecular ion, would lower the index most along its bonds, and can halve the birefringence. If p, d or f levels of I form a band edge, spin–orbit coupling mixes them, which can brighten a weak or forbidden transition, though not one that parity forbids, and can shrink the spread between polarisations.", "The onsets rest on HSE06's gap, which is too narrow in such crystals, and leave out excitons, which lower a real edge and so take back much of that error, or reverse it. In our two tests, that gap lay 0.3 and 0.4 eV above the measured edge of absorption.", "Coordinates of k are in the reciprocal axes of the conventional cell.", "The remaining notes are on the crystal's structure and ground state.", "In a crystal of molecules, the gap in r²SCAN+rVV10 was typically 35 to 45% narrower than by G₀W₀ in our tests.", "With spin–orbit coupling a gap in r²SCAN+rVV10 is usually too narrow, so it needn't be nearer the real one than the gap without."], "caution": "Some of these results are doubtful; see the notes after them.", "structure": {"cell": {"a": 9.716, "b": 8.025, "c": 7.524, "beta": 109.97}, "sites": [["C", "4e", 0.1913, 0.028, 0.3917], ["C", "4e", 0.1902, 0.111, 0.2244], ["H", "4e", 0.1278, 0.0384, 0.1009], ["H", "4e", 0.1438, 0.2352, 0.2206], ["B", "4e", 0.1686, 0.631, 0.2019], ["N", "4e", 0.1904, 0.5376, 0.0266], ["I", "4e", 0.409, 0.1366, 0.2173], ["F", "4e", 0.0604, 0.7484, 0.1257], ["F", "4e", 0.1241, 0.5105, 0.3019], ["F", "4e", 0.2999, 0.7027, 0.3052]], "relaxed_in": "r²SCAN+rVV10", "starting_structure": "a measured one from the Crystallography Open Database"}, "values": {"refractive_index_at_long_wavelengths": 1.67, "electronic_permittivity": 2.8, "refractive_index_at_589_nm": 1.7, "refractive_index_at_589_nm_by_polarisation": {"along b": 1.61, "at 53° from a": 1.64, "at 33° from c": 1.84}, "birefringence_at_long_wavelengths": 0.212, "birefringence_at_589_nm": 0.233, "abbe_number": 33, "onset_of_direct_absorption_at_1_per_μm_eV": 4.05, "onset_above_band_gap_eV": 0.07, "onset_of_direct_absorption_at_10_per_μm_eV": 6.41, "direct_absorption_at_589_nm_per_μm": 0, "efficiency_of_an_ideal_solar_cell_0.5_μm_thick_by_direct_absorption_percent": 0.0}, "ground_state": {"method": "r²SCAN+rVV10", "program": "dft", "energy_above_hull_meV_per_atom": 244, "magnetic_order": "none"}, "notes_on_the_results": {"notes": ["Every transition is moved up by 0.89 eV, which makes the least direct gap 4.03 eV, as in HSE06. The band gap in HSE06 is 3.97 eV, and without phonons nothing is absorbed between the two.", "The transition across r²SCAN+rVV10's least direct gap, at a point near k = (0.54, 0, −0.29), is weak: its Kane energy 2|p|²/m is 0.10 eV, as a mean over polarisations. That is summed over the 2 transitions within about 0.03 eV of the lowest. The first transition at that point whose mean Kane energy is 1 eV or more lies 2.95 eV higher.", "Some polarisation reaches 1 per μm at 4.03 eV, and at 4.46 eV all of them do, a spread of 0.43 eV. The first polarisation lies along b and the last at 50° from a, 90° apart.", "Up to 11 eV, the mean ε₂, smoothed by 0.1 eV, has 5 peaks, of which the lowest in energy and the most prominent are 0.46 at 4.5 eV, 5.3 at 7.0 eV, 5.7 at 7.4 eV and 4.2 at 8.7 eV.", "Spin–orbit coupling, which is left out, narrows the least direct gap by 0.20 eV, and may move the onsets by as much.", "The remaining notes are on the crystal's structure and ground state.", "Its volume ends 7% smaller than in the measured structure from which it began. The calculation leaves out thermal and zero-point expansion."]}, "run_times": {"this_property": ["HSE06 single point with band energies (40 atoms, 12 k-points, bands at 8 k-points): 55 s on 16 vCPUs (Intel Xeon).", "r²SCAN+rVV10 single point with independent-particle optics (40 atoms, 30 k-points, 230 bands, k·p interpolation between the k-points): 91 s on 16 vCPUs (Intel Xeon).", "r²SCAN+rVV10 single point with independent-particle optics (40 atoms, 30 k-points, 1 k-point for the optics, 62 empty bands): 30 s on 16 vCPUs (Intel Xeon).", "Together these used 47 vCPU-minutes."]}}